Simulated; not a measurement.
{"formula": "C16H12ClNO3", "space_group": "P-1", "property": "band gap", "method": {"name": "HSE06, without phonons or spin–orbit coupling, but for the values that name the coupling", "program": "dft", "known_error": ""}, "notes": ["HSE06's band edges were sought on its k-mesh, at points where the ground state's bands lie at or near their edges, and where its own levels pointed to a narrower gap. So a place that symmetry doesn't fix is usually taken from those bands, and is only rough.", "Coordinates of k are in the reciprocal axes of the conventional cell."], "values": {"band_gap_eV": 3.41, "gap_type": "indirect, but nearly direct", "valence_top_at": "zone-boundary point k = (0, 0.5, 0)", "conduction_bottom_at": "near k = (0.24, −0.33, 0.22)", "least_direct_gap_eV": 3.44, "least_direct_gap_at": "near k = (0.27, −0.44, 0.09)", "band_gap_with_spin_orbit_eV": 3.41}, "structure": {"cell": {"a": 6.936, "b": 7.586, "c": 12.878, "alpha": 99.2, "beta": 101.5, "gamma": 96.15}, "sites": [["C", "2i", 0.0162, 0.1083, 0.3248], ["C", "2i", 0.0396, 0.7775, 0.0272], ["C", "2i", 0.0714, 0.9576, 0.3665], ["C", "2i", 0.0705, 0.6855, 0.9311], ["C", "2i", 0.0793, 0.1635, 0.6186], ["C", "2i", 0.0913, 0.411, 0.1449], ["C", "2i", 0.1488, 0.2261, 0.9503], ["C", "2i", 0.1811, 0.8627, 0.6984], ["C", "2i", 0.2396, 0.4012, 0.5689], ["C", "2i", 0.2783, 0.1366, 0.6405], ["C", "2i", 0.2838, 0.414, 0.1264], ["C", "2i", 0.3096, 0.3216, 0.028], ["C", "2i", 0.3302, 0.9848, 0.6791], ["C", "2i", 0.3995, 0.2838, 0.6054], ["C", "2i", 0.4202, 0.6097, 0.3126], ["C", "2i", 0.4592, 0.5092, 0.2098], ["H", "2i", 0.0683, 0.6375, 0.4584], ["H", "2i", 0.0639, 0.4842, 0.2188], ["H", "2i", 0.1313, 0.2052, 0.3116], ["H", "2i", 0.1683, 0.1555, 0.8739], ["H", "2i", 0.2184, 0.6862, 0.9159], ["H", "2i", 0.2264, 0.9417, 0.3907], ["H", "2i", 0.2194, 0.7432, 0.7291], ["H", "2i", 0.3127, 0.7017, 0.2938], ["H", "2i", 0.3488, 0.5113, 0.3522], ["H", "2i", 0.4578, 0.3256, 0.0126], ["H", "2i", 0.4598, 0.6946, 0.5104], ["H", "2i", 0.4828, 0.9578, 0.6916], ["O", "2i", 0.2696, 0.5379, 0.5302], ["O", "2i", 0.3707, 0.4971, 0.8019], ["O", "2i", 0.4622, 0.208, 0.5114], ["N", "2i", 0.0619, 0.3224, 0.5769], ["Cl", "2i", 0.2458, 0.8964, 0.1209]], "relaxed_in": "r²SCAN+rVV10", "starting_structure": "a measured one from the Crystallography Open Database"}, "ground_state": {"method": "r²SCAN+rVV10", "program": "dft", "energy_above_hull_meV_per_atom": 245, "band_gap_eV": 2.62, "magnetic_order": "none"}, "notes_on_the_results": {"notes": ["Spin–orbit coupling doesn't change the gap in r²SCAN on this structure, and so is taken not to change HSE06's."]}, "run_times": {"this_property": ["HSE06 single point with band energies (66 atoms, 18 k-points, bands at 8 k-points): 82 s on 32 vCPUs (Intel Xeon).", "r²SCAN single point, 2 runs (66 atoms): 5 s (18 k-points) and 30 s (72 k-points) on 16 vCPUs.", "r²SCAN single point with band energies, 3 runs (66 atoms, 18 k-points): from 10 s (bands at 30 k-points) to 40 s (bands at 96 k-points) on 16 vCPUs, summing to 81 s.", "r²SCAN+SOC single point with band energies (66 atoms, 18 k-points, with a search for the band edges over many further k-points): 49 s on 16 vCPUs (Intel Xeon).", "Together these used 88 vCPU-minutes.", "Of these, the runs added for a study of the band edges with spin–orbit coupling (methods run: r²SCAN, r²SCAN+SOC) used 44 vCPU-minutes.", "A calculation may also rest on runs that weren't added for it."]}}